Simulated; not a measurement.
{"formula": "Sc3IrGa3Si2", "space_group": "P-62m", "property": "surface energy and work function", "of": {"face": "(1 0 -1 1)", "terminations": ["Ga, with Sc at 0.28 Å beneath it as cut", "Sc, with Ga at 0.53 Å beneath it as cut"]}, "method": {"name": "r²SCAN on a slab", "program": "dft", "known_error": "In our r²SCAN tests, work functions were 0.2 eV too low on average and up to 0.7 (37 faces of 16 crystals), and five elements' mean surface energies within 21% of measurement; compounds' are untested."}, "notes": ["The surface stress is rough: in our test on one face of a metal, it went from 0.8 to 1.9 N/m with the mesh and the thickness.", "The cut breaks 19.5 Sc–Ga (3.01 to 3.13 Å), 13.0 Sc–Si (2.83 Å), 8.7 Sc–Sc (3.43 Å), 6.5 Ir–Ga (2.59 Å), 4.3 Ga–Ga (2.80 Å) and 2.2 Ga–Si (2.54 Å) bonds per nm², for the two new faces together.", "The slab's two sides differ, so its energy and stress are their means, and any pair of numbers is in the order of the terminations.", "The slab is bare and stoichiometric. A learned potential (PET-OMat) chose its cut and starting positions, from which r²SCAN relaxed it, with its middle held. A reconstruction may have been missed, and no other thickness was tried.", "The values leave out spin–orbit coupling."], "values": {"mean_surface_energy_J_per_m2": 1.63, "work_function_eV": [3.69, 3.3], "mean_tensile_surface_stress_averaged_over_directions_N_per_m": 1.0, "outer_atoms_move_out_from_slab_middle_A": [{"Ga": -0.14}, {"Sc": -0.19}]}, "structure": {"cell": {"a": 6.591, "c": 4.04}, "sites": [["Sc", "3f", 0.4159, 0, 0], ["Ir", "1a", 0, 0, 0], ["Ga", "3g", 0.7548, 0, 0.5], ["Si", "2d", "1/3", "2/3", 0.5]], "relaxed_in": "r²SCAN", "starting_structure": "a calculated one from the Alexandria database", "slab": {"atoms": 36, "thickness_A": 13.2, "surface_cell": {"a": 6.59, "b": 7.73, "gamma": 64.8}}}, "ground_state": {"method": "r²SCAN", "program": "dft", "energy_above_hull_meV_per_atom": 9, "magnetic_order": "none"}, "notes_on_the_results": {"notes": ["Another cut of this face gives 1.63 J/m², as the mean of its two sides.", "Another cut of this face gives 1.63 J/m²."]}, "run_times": {"this_property": ["The learned potential PET-OMat, first guess at the structure, which DFT may not use (9 atoms): 12 s on 4 vCPUs (AMD EPYC).", "The learned potential PET-OMat, screening and relaxations of candidate slabs, 3 runs (at most 112 atoms): from 26 s (1 face) to 5.0 min (11 faces) on 16 vCPUs (AMD EPYC), summing to 6.5 min.", "r²SCAN relaxation in a fixed cell, 5 runs (cell with vacuum): from 29 s (27 atoms, 54 k-points, 5 steps) to 3.3 min (72 atoms, 18 k-points, 5 steps) on 16 vCPUs, summing to 8.6 min.", "r²SCAN single point, 7 runs: from 20 s (27 atoms, 81 k-points, cell with vacuum) to 4.1 min (72 atoms, 36 k-points, cell with vacuum) on 16 vCPUs, summing to 13 min.", "r²SCAN single point, 3 runs (9 atoms): from 61 s (1,377 k-points) to 4.2 min (1,260 k-points) on 4 vCPUs (Intel Xeon), summing to 8.1 min.", "Together these used 8.0 vCPU-hours.", "These runs were for 5 cuts of its faces together."]}}